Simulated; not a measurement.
{"formula": "BiMn2O5", "space_group": "Pbam", "property": "the electronic and static permittivities, Born charges and optical vibrations at Γ", "method": {"name": "the dielectric response, starting from the crystal as relaxed in PBE0", "program": "our DFT code", "as_run": ["Our DFT code calculated the response to a field by perturbation theory in PBE0, for the relaxed crystal, in its magnetic order and averaged over that order's domains."], "in_general": "Perturbation theory gives the electronic permittivity and, except in most magnets, the Born charges. Where it can't take the ground state's functional, another stands in. Harmonic vibrations give the ions' part. Against measurements, r²SCAN's electronic permittivity was typically 5% off (HSE06's 2%), at worst 31% high or 66% low, and the top frequency 3%. Across 120 crystals, r²SCAN's static permittivity was typically 4% off below 20, and 21% above. Our DFT code gives the electrons' response and force constants. A repeat uses VASP. Our own scripts take slopes where runs give only forces or Berry phases, impose symmetry and sum rules, find the modes, and apply Gonze and Lee's formulas."}, "caution": "Some of these results are doubtful; see the notes after them.", "structure": {"cell": {"a": 7.603, "b": 8.511, "c": 5.73}, "sites": [["Bi", "4g", 0.1631, 0.3354, 0], ["Mn", "4e", 0, 0, 0.2604], ["Mn", "4h", 0.0922, 0.6493, 0.5], ["O", "4f", 0, 0.5, 0.2861], ["O", "4g", 0.1518, 0.0551, 0], ["O", "4h", 0.1415, 0.0735, 0.5], ["O", "8i", 0.1125, 0.8015, 0.2543]], "relaxed_in": "PBE0", "starting_structure": "a measured one from the Crystallography Open Database"}, "values": {"electronic_permittivity": null, "static_permittivity": null, "refractive_index": null, "birefringence": null, "lowest_optical_vibration_at_Γ_in_cm⁻¹": null, "highest_vibration_at_Γ_without_the_longitudinal_shift_in_cm⁻¹": null, "highest_vibration_at_Γ_with_the_longitudinal_shift_in_cm⁻¹": null}, "notes_on_the_results": {"notes": ["Our DFT code calculated the response to a field by perturbation theory in PBE0, for the relaxed crystal, in its magnetic order and averaged over that order's domains.", "This tool's values are printed only as calculated, and are too unsure to count as results. The response to a field didn't converge with the k-points of our usual mesh, and a run on a finer one gave no result.", "Electronic permittivity ε∞, with the ions held: 5.30 along a, 6.30 along b and 6.59 along c, with a mean of 6.06. Well below the gap and above the vibrations, the mean gives a refractive index of 2.462, and the birefringence is 0.266.", "Born charges in e, as means over directions, with their range over an element's sites: Bi +5.02, Mn +3.56 to +4.31, O −2.76 to −2.28.", "The run for the vibrations at Γ was stopped at our time limit, so neither they nor the static permittivity are given."], "on_the_method": {"caveats": ["This tool's values are printed only as calculated, and are too unsure to count as results."]}}, "run_times": {"this_calculation": ["Our DFT code, PBE0 DFPT Γ-point phonons with their ground state, unfinished (64 atoms, 8 k-points, spin-polarised): 15 h on 32 vCPUs (Intel Xeon).", "Our DFT code, PBE0 single point (64 atoms, 8 k-points, spin-polarised): 3.6 min on 16 vCPUs (AMD EPYC).", "Our DFT code, PBE0 DFPT permittivity and Born charges with their ground state (64 atoms, 8 k-points, spin-polarised): 66 min on 32 vCPUs (AMD EPYC).", "Our DFT code, PBE0 DFPT permittivity and Born charges with their ground state, out of memory (64 atoms, 36 k-points, spin-polarised): 3.4 h on 32 vCPUs (Intel Xeon).", "Together these used 625 vCPU-hours."]}}